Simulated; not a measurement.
{"formula": "ZrTaPd14", "space_group": "P4/mmm", "property": "optical response and colour of a metal", "method": {"name": "r²SCAN", "program": "dft", "known_error": "In our tests on 21 metals, its reflectance near 633 nm missed the measured one by 4 percentage points in the median, but by 19 to 28 in copper, TiN and AuAl₂, and in an earlier test by 38 in VN."}, "notes": ["The spectrum is that of independent particles, without local fields or spin–orbit coupling. The free electrons' damping isn't calculated, but taken as 0.1 eV. The transitions between bands are smeared by 0.1 eV, and their lifetimes, which would smooth peaks and dips, are left out.", "A reflectance is a flat surface's at normal incidence, and the colour is that of its mirror reflection in daylight. They and ε are means over polarisations. The film is free-standing and has that mean ε, and the sunlight is AM1.5G. The sphere is far smaller than the wavelength, and a value for a range is a mean over photon energy.", "The lowest plasmon is taken as the first energy at which ε₁ rises through zero with an ε₂ under 2, or under 5 if that zero is sharp. The strongest peak of energy loss can lie far higher. Over 8 eV ε₁ often grazes zero, so the plasmon can be many eV wide, and another zero could have counted. Its energy hasn't been tested against measurement."], "structure": {"cell": {"a": 5.583, "c": 7.855}, "sites": [["Zr", "1a", 0, 0, 0], ["Ta", "1c", 0.5, 0.5, 0], ["Pd", "1b", 0, 0, 0.5], ["Pd", "1d", 0.5, 0.5, 0.5], ["Pd", "2e", 0, 0.5, 0.5], ["Pd", "2f", 0, 0.5, 0], ["Pd", "8r", 0.2529, 0.2529, 0.2452]], "relaxed_in": "r²SCAN", "starting_structure": "a calculated one from the Alexandria database"}, "values": {"unscreened_plasma_energy_of_free_electrons_eV": 4.17, "least_unscreened_plasma_energy_over_polarisations_eV": 3.56, "polarisation_of_plasmon_and_onset": "across c", "lowest_plasmon_eV": 8.63, "interband_onset_eV": null, "reflectance_percent": {"450 nm": 59, "550 nm": 62, "633 nm": 63, "650 nm": 63}, "permittivity_at_633_nm": {"ε1": -1.2, "ε2": 37}, "interband_ε2": {"0.5 eV": 66, "0.75 eV": 43, "1 eV": 30, "1.25 eV": 23, "1.5 eV": 23, "2 eV": 35, "3 eV": 18, "5 eV": 6.3}, "plasmonic_quality_−ε1/ε2_at_633_nm": 0.03, "colour_CIELAB": {"L*": 83, "a*": 0, "b*": 3, "C*": 3}, "sunlight_absorbed_by_an_opaque_piece_percent": 38, "daylight_through_a_10_nm_film_percent": 15, "width_of_hyperbolic_range_eV": 0.0, "absorption_of_a_small_sphere_in_water_um2_per_um3": {"400 to 700 nm": 11, "700 to 1350 nm": 4.6}, "mean_interband_ε2_from_800_to_2500_nm": 34}, "ground_state": {"method": "r²SCAN", "program": "dft", "energy_above_hull_meV_per_atom": 41, "magnetic_order": "none"}, "notes_on_the_results": {"notes": ["The free electrons' plasma energy is 4.17 eV (4.4 across c and 3.6 along c). The plasmon is given for light polarised across c, where the crystal conducts best. That polarisation's ε₁ first rises through zero at 1.32 eV, but with an ε₂ of 22 that is too damped to count as a plasmon. The lowest zero that is sharp, or has little loss, is the plasmon at 8.63 eV.", "Up to 8 eV, the mean ε₂ of the transitions between bands has a local peak of 38 at 1.8 eV. For light polarised across c, the ε₂ of the transitions between bands is already over 1 at 0.3 eV, the lowest energy that is looked at, so no onset is given. A clear window, in which it stays under 1 just above the plasmon, is looked for only where the plasmon lies under 5 eV.", "At 633 nm, by axis, ε is −2.4 + 32i across c and 1.1 + 45i along c. Depending on the polarisation, it reflects 62% across c and 66% along c, a contrast of 3 points by the unrounded values.", "Between 0.5 and 5 eV, a small sphere of it in water absorbs with its most prominent peak at 1.32 eV, where its cross-section for each volume is 5.8 μm² per μm³ and ε is 0.00 + 22i for the polarisation that absorbs most. By 5 eV that cross-section has risen further, to 83. The sphere's plasmon needs ε₁ near −3.5 and a small ε₂.", "From 1.08 eV to 1.32 eV, ε₁ is negative for one polarisation and positive for another, and that is the widest of several such stretches. But to count as hyperbolic it has to be larger in size than ε₂ in both, and no such range is 0.05 eV wide. Within that stretch it comes nearest at 1.24 eV, where ε is −3.5 + 23i across c and 3.7 + 27i along c."]}, "run_times": {"this_property": ["r²SCAN single point with independent-particle optics (16 atoms, 256 k-points, 296 bands, k·p interpolation between the k-points): 7.2 min on 4 vCPUs (Intel Xeon)."]}}